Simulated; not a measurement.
{"formula": "BaMg11", "space_group": "I4_1/amd", "property": "relaxed structure and formation energy", "method": {"name": "r²SCAN", "program": "dft", "known_error": "On alloys and other crystals with few anions or none in our tests, it missed measured formation enthalpies by 0.05 eV per atom and volumes by 1.5% on average. Its competing phases and elements may have used any of our builds. Put on one zero, their energies agreed within 0.13 meV per atom in nine of ten, but about one magnetic run in fifty ended in another state."}, "notes": ["A learned potential took the relaxation's first steps, and DFT finished it. No distortion of lower symmetry was looked for, except any that an order of spins or orbitals brings, so the crystal may be unstable against one.", "The hull is built from a list of measured and predicted phases of these elements, in the same method. Most of those were relaxed by a learned potential and then loosely by DFT, which in a few left the potential's cell as it was.", "The states at the Fermi level are averaged over about 0.1 eV.", "A label such as Mg1 counts that element's sites, in the structure's order.", "The formation energy is relative to bcc Ba and hcp Mg.", "Our list of phases has no other structure of this formula, so none was compared."], "values": {"formation_energy_eV_per_atom": -0.057, "energy_above_hull_meV_per_atom": 0, "cohesive_energy_eV_per_atom": 1.79, "band_gap_eV": 0.0, "states_at_fermi_level_per_eV_per_atom": 0.31, "unenhanced_sommerfeld_coefficient_mJ_per_K2_per_mol_of_atoms": 0.72, "density_g_per_cm3": 2.15, "volume_Å3_per_atom": 26.01, "magnetic_order": "none", "dimensions_of_bonding": 3, "is_polar": false, "nearest_neighbours_Å": {"Mg–Mg": 3.03, "Ba–Mg": 3.89}, "neighbours": {"Ba": "22 Mg at 3.89 to 4.33 Å", "Mg1": "12 Mg (4 at 3.27 and 8 at 3.37 Å) and 2 Ba at 4.02 Å", "Mg2": "10 Mg (4 at 3.03, 4 at 3.05 and 2 at 3.27 Å) and 2 Ba at 4.33 Å", "Mg3": "10 Mg at 3.03 to 3.39 Å and 2 Ba at 3.89 and 4.01 Å"}, "lowest_mixture_of_other_formulas": [{"formula": "BaMg13", "space_group": "Fm-3c", "share_of_atoms": 0.648, "formation_energy_eV_per_atom": -0.048, "structure_is_by_analogy": true}, {"formula": "Ba2Mg17", "space_group": "R-3m", "share_of_atoms": 0.352, "formation_energy_eV_per_atom": -0.068, "structure_is_from": "the Materials Project"}], "energy_above_that_mixture_meV_per_atom": -1}, "structure": {"origin_choice": 2, "cell": {"a": 12.467, "c": 8.034}, "sites": [["Ba", "4a", 0, 0.75, 0.125], ["Mg", "4b", 0, 0.25, 0.375], ["Mg", "8d", 0, 0, 0.5], ["Mg", "32i", 0.1243, 0.0445, 0.1838]], "relaxed_in": "r²SCAN", "before_relaxation": {"source": "a calculated one from the Alexandria database", "space_group": "I4_1/amd", "origin_choice": 2, "cell": {"a": 12.466, "c": 8.08}, "sites": [["Ba", "4a", 0, 0.75, 0.125], ["Mg", "4b", 0, 0.25, 0.375], ["Mg", "8d", 0, 0, 0.5], ["Mg", "32i", 0.1243, 0.0441, 0.1828]]}}, "notes_on_the_results": {"notes": ["The relaxed crystal is itself among the listed phases, one from Alexandria.", "No moments survive from a start with parallel spins."]}, "run_times": {"relaxation_and_ground_state": ["The learned potential PET-MAD, first guess at the structure, which DFT may not use (24 atoms): 15 s on 4 vCPUs (Intel Xeon).", "r²SCAN single point, 2 runs (24 atoms): 12 s (48 k-points, light settings) and 28 s (3×3×3 k-mesh, spin-polarised) on 4 vCPUs (AMD EPYC).", "r²SCAN single point (24 atoms, 48 k-points, spin-polarised, light settings): 11 s on 16 vCPUs (AMD EPYC).", "r²SCAN relaxation, 2 runs (24 atoms): 18 s (81 k-points, 5 steps) and 21 s (160 k-points, 4 steps) on 16 vCPUs (AMD EPYC).", "r²SCAN single point with band energies (24 atoms, 96 k-points, bands at 52 k-points): 19 s on 16 vCPUs (AMD EPYC).", "Together these used 22 vCPU-minutes."]}}